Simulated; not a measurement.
{"formula": "Mn2ZrSnO6", "space_group": "R3", "property": "lattice thermal conductivity", "of": {"temperature_K": 300}, "method": {"name": "the phonons' Boltzmann equation with three-phonon, four-phonon and isotope scattering but none by spins, and wave-like tunnelling between branches, on forces from r²SCAN+U", "program": "The DFT code, phono3py 4.13 and FourPhonon 1.3, with our own scripts for the force constants", "known_error": "In our test of r²SCAN near 300 K on 44 crystals that are bonded in three dimensions, it lay typically 13% above single crystals' measured values and 50% above polycrystals', and one in ten was off by a factor of 2. None of those was a metal or a magnet, or held hydrogen."}, "notes": ["The crystal is taken as perfectly ordered, and any mixing of its elements on one kind of site, as in a solid solution, would usually lower the conductivity, and greatly if their masses differ widely.", "The conductivity is a mean over directions, for the perfect lattice as it is at 0 K, whether or not that survives to this temperature.", "The force constants were fitted to the forces in 142 randomly displaced supercells, with Born charges found by perturbation theory with PBEsol+U, on the crystal as relaxed in that, with a U of 3.9 eV on Mn.", "The forces are those of the ferrimagnetic state that was calculated, at 0 K. Heat that the spins carry is left out, and so is their scattering of phonons. That scattering would lower the lattice's part, above all where the spins are disordered. In our test at 300 K, MnF₂, MnO and MnTe, and NiO and Fe₂O₃ with a U, came out at 0.7 to 1.4 times their measured conductivities, but Cr₂O₃ at 3.4 times.", "The strongest bonds set the cubic forces' share, which says little of a loosely held atom.", "The carriers' medians are weighted by the heat that each mode carries, and that of the free path needn't be the product of the other two. These medians follow whichever modes still carry the heat, so more scattering can raise them.", "Branches are counted from the lowest at each wavevector.", "The phonons' mesh has 1,089 wavevectors, and a listed mode's share of the heat is that of all its equivalent wavevectors together. The modes nearest Γ also stand for the longer waves that the mesh misses, so their shares, and those of the lowest frequencies, depend on the mesh.", "Tunnelling between branches is in the conductivity, and is left out of the shares of the heat and of the medians.", "An element's sites are numbered in the order in which the structure lists them.", "The heat capacity and the diffusivity too are the vibrations' alone.", "Wavevectors q are in the reciprocal axes of the conventional cell.", "The values leave out spin–orbit coupling.", "The remaining notes are on the crystal's structure and ground state.", "In our tests on oxides of divalent Mn or Ni, the gap in r²SCAN with a U was mostly too narrow, by up to 1.8 eV.", "r²SCAN+U can choose the wrong magnetic order, or give one to a crystal that really has none."], "structure": {"cell": {"a": 5.403, "c": 14.291}, "sites": [["Mn", "3a", 0, 0, 0], ["Mn", "3a", 0, 0, 0.4955], ["Zr", "3a", 0, 0, 0.2169], ["Sn", "3a", 0, 0, 0.7142], ["O", "9b", 0.0467, 0.3502, 0.7842], ["O", "9b", 0.0486, 0.6932, 0.286]], "relaxed_in": "r²SCAN+U (U = 1.7 eV on Mn)", "starting_structure": "a calculated one from the Alexandria database"}, "values": {"conductivity_W_per_m_K": 7.1, "conductivity_by_axis_W_per_m_K": {"a": 7.3, "b": 7.3, "c": 6.8}, "isotopically_pure_conductivity_W_per_m_K": 7.1, "conductivity_in_100_nm_grains_W_per_m_K": 4.4, "frequency_below_which_heat_is_carried_in_100_nm_grains_cm-1": {"50%": 90, "90%": 237}, "percent_of_heat_by_the_lowest_three_branches_in_100_nm_grains": 68, "lattice_thermal_diffusivity_mm2_per_s": 2.6, "isochoric_heat_capacity_MJ_per_m3_K": 2.74, "heat_carriers": {"median_free_path_nm": 56, "median_speed_km_per_s": 3.4, "median_lifetime_ps": 12, "percent_of_heat_capacity_that_carries_half_the_heat": 0.47}, "frequency_below_which_heat_is_carried_cm-1": {"50%": 65, "90%": 181}, "percent_of_heat_by_frequency_cm-1": {"0 to 50": 42, "50 to 100": 32, "100 to 150": 11, "150 to 200": 7, "200 to 250": 3, "250 to 300": 2, "over 300": 3}, "percent_of_heat_by_branch": {"1": 29, "2": 24, "3": 27, "4": 3, "5": 2, "6": 2, "7 to 30": 13}, "modes_that_carry_the_most_heat": [{"branch": 3, "at": "q = (1/11, 0, 0)", "equivalent_wavevectors": 6, "frequency_cm-1": 47, "speed_km_per_s": 7.2, "lifetime_ps": 44, "percent_of_heat": 10.3}, {"branch": 1, "at": "q = (1/11, 0, 0)", "equivalent_wavevectors": 6, "frequency_cm-1": 24, "speed_km_per_s": 3.6, "lifetime_ps": 95, "percent_of_heat": 5.7}, {"branch": 2, "at": "q = (1/11, 0, 0)", "equivalent_wavevectors": 6, "frequency_cm-1": 25, "speed_km_per_s": 3.8, "lifetime_ps": 58, "percent_of_heat": 3.7}, {"branch": 1, "at": "q = (1/11, 0, 1/3)", "equivalent_wavevectors": 6, "frequency_cm-1": 35, "speed_km_per_s": 3.4, "lifetime_ps": 67, "percent_of_heat": 3.7}, {"branch": 3, "at": "q = (0, 0, 1/3)", "equivalent_wavevectors": 2, "frequency_cm-1": 49, "speed_km_per_s": 6.2, "lifetime_ps": 38, "percent_of_heat": 3.2}, {"branch": 1, "at": "q = (0, 1/11, 1/3)", "equivalent_wavevectors": 6, "frequency_cm-1": 35, "speed_km_per_s": 3.4, "lifetime_ps": 50, "percent_of_heat": 2.7}, {"branch": 3, "at": "q = (0, 1/11, 1/3)", "equivalent_wavevectors": 6, "frequency_cm-1": 69, "speed_km_per_s": 6.5, "lifetime_ps": 12, "percent_of_heat": 2.4}, {"branch": 3, "at": "q = (1/11, 0, 1/3)", "equivalent_wavevectors": 6, "frequency_cm-1": 68, "speed_km_per_s": 6.5, "lifetime_ps": 12, "percent_of_heat": 2.3}], "heat_capacity_weighted_anharmonic_linewidth_percent_of_frequency": 2.4, "cubic_forces_at_classical_thermal_displacements_percent_of_harmonic": 15, "four_phonon_percent_of_heat_carrying_phonons_scattering": 8, "tunnelling_percent_of_conductivity": 6}, "ground_state": {"method": "r²SCAN+U", "program": "dft", "energy_above_hull_meV_per_atom": 28, "magnetic_order": "ferrimagnetic"}, "notes_on_the_results": {"notes": ["The conductivity would be 9% higher without four-phonon scattering, and unchanged in the relaxation-time approximation.", "Our own correction for the longest sound waves, which phono3py's mesh samples poorly, gives 15% of the conductivity.", "The grains' walls are taken to scatter every phonon. The conductivity in grains includes 0.45 W/(m K) of tunnelling, which was calculated again with the walls' scattering added to the modes' widths.", "Tunnelling isn't calculated again for the mean values without four-phonon scattering and with one isotope of each element, but is held at 0.45 W/(m K).", "By the fitted force constants, the lowest optical mode at Γ is 132 cm⁻¹, moving the atoms mostly along c, with 81% of its kinetic energy on Mn (53% on Mn2 and 29% on Mn1) and 13% on Zr; and the lowest mode of the waves that double the cell, at q = (0, 1/2, 1), is 93 cm⁻¹, with 38% of its kinetic energy on Mn (22% on Mn1 and 17% on Mn2), 24% on Sn, 20% on Zr and 17% on O. A mode can be low because its atoms are heavy, so these shares needn't show which atom is held most loosely.", "A separate calculation of its harmonic spectrum, by frozen waves, found no imaginary mode at its own wavevectors.", "The remaining notes are on the crystal's structure and ground state.", "Its opposed Mn moments are equal, as in an antiferromagnet, and it counts as ferrimagnetic only because no symmetry relates their sites."]}, "run_times": {"this_property": ["Drawing of randomly displaced supercells: 2 s on 4 vCPUs (AMD EPYC).", "r²SCAN+U single point, 110 runs (spin-polarised): from 7 s (50 atoms, 6 k-points) to 34 s (50 atoms, 9 k-points) on 16 vCPUs, summing to 25 min.", "r²SCAN+U single point, 36 runs (30 atoms, spin-polarised): from 16 s (9 k-points) to 42 s (12 k-points) on 4 vCPUs, summing to 18 min.", "PBEsol+U single point, 2 runs (10 atoms, spin-polarised): 9 s (98 k-points) and 17 s (7×7×7 k-mesh) on 4 vCPUs (Intel Xeon).", "PBEsol+U relaxation (10 atoms, 98 k-points, spin-polarised, 5 steps): 13 s on 4 vCPUs (Intel Xeon).", "PBEsol+U single point with band energies (10 atoms, 7×7×7 k-mesh, bands at 89 k-points, spin-polarised): 13 s on 16 vCPUs (Intel Xeon).", "PBEsol+U single point with band energies, 4 runs (10 atoms, 7×7×7 k-mesh, spin-polarised): from 20 s (bands at 26 k-points) to 22 s (bands at 7 k-points) on 4 vCPUs (Intel Xeon), summing to 86 s.", "PBEsol+U DFPT permittivity and Born charges with their ground state (10 atoms, 5×5×5 k-mesh, further k-points of its own for the field's response, spin-polarised): 23 s on 16 vCPUs (Intel Xeon).", "phono3py and FourPhonon, phonon Boltzmann transport with three-phonon scattering and randomly sampled four-phonon processes, after a fit of force constants to given forces (10 atoms, 1,089 three-phonon q-points): 3.8 min on 16 vCPUs (Intel Xeon).", "Together these used 9.2 vCPU-hours."]}}